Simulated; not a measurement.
{"property": "segregation of a dopant, solute or vacancy to a planar fault", "host": "Ru", "host_structure": "fcc", "fault": "coherent twin boundary on (1 1 1)", "guest": "Nb on a site of Ru", "series": ["Guests on sites of Ru at the coherent twin boundary on (1 1 1) in fcc Ru"], "definition": "A segregation energy is that of the cell with the guest at a site, less that with it at the reference, 8.7 Å from the fault's middle. A negative one means that the fault binds the guest.", "method": "r²SCAN, with plane waves and PAW, in a fixed periodic cell of 192 sites, in which the faults lie 17 Å apart and the guest 9.3 Å from its images. The learned potential PET-MAD, which knows no charge, relaxed 15 starts, with the guest or its neighbours pushed off each site. r²SCAN relaxed every atom, from each ideal site, keeping each start's symmetry. The plane waves faded out smoothly about a cutoff of 450 eV, with Gaussian smearing of 0.2 eV, and energies are taken to zero width. It was relaxed on 4×4×1 k-points, and its energy is on 7×7×2. The DFT code's search for lower electronic states ran on each final structure, on the coarser mesh, and included magnetic ones. PBEsol and RPBE repeated the main sites as single points on r²SCAN's structures, at 360 and 360 eV. The structures were scaled by 0.996 for PBEsol and 1.012 for RPBE, which brings the pure host to that functional's own volume. There is no spin–orbit coupling, and no vibration or temperature. Neighbours are listed out to 3.27 Å, or to 1.22 times the nearest one's distance if that is more.", "known_errors": "No segregation energy has been checked directly. The changes that they imply in an intrinsic fault's energy missed their check against four measured alloys of Cu and Ag, with 5 to 10% of solute: all fell, as measured, but the median error was 75% (8 mJ/m²), and the three of Cu fell too far. Wider or longer cells, or denser k-meshes, moved the energies of ten substitutional solutes in nonmagnetic elemental metals by 0.005 eV (5%) on average, and at most by 0.02. Larger cells weren't tried in compounds. A search with three times the starts and no symmetry changed one of 13 cases drawn at random, none of them an interstitial, by over 0.01 eV. That was Ni in TiN, by 0.06, which can leave its site in several directions. A metal's expansion is an estimate, corrected by the finer mesh's stress and a guessed stiffness, and can differ by 0.05 Å from its relaxed structure's.", "segregation_energy_on_the_site_nearest_the_fault's_middle_eV": {"r2SCAN": 0.064, "PBEsol": 0.058, "RPBE": 0.052}, "agreement": "The methods agree on the sign. They span 0.012, or 21% of their mean size.", "lowest_site_near_the_fault": {"height_ang": -4.36, "segregation_energy_eV": {"r2SCAN": -0.064, "PBEsol": -0.061, "RPBE": -0.056}}, "sites": [{"height_ang": 0.0, "segregation_energy_eV": {"r2SCAN": 0.064, "PBEsol": 0.058, "RPBE": 0.052}, "r2SCAN": {"without_the_guest": {"stacking": "hexagonal", "neighbours_ang": "6 Ru at 2.638, 6 Ru at 2.677", "bader_charge_e": 0.01}, "neighbours_ang": "12 Ru at 2.696", "move_off_the_site_ang": 0.0, "bader_charge_e": 1.32, "segregation_on_the_coarser_mesh_eV": 0.061}}, {"height_ang": -2.14, "segregation_energy_eV": {"r2SCAN": -0.026, "PBEsol": -0.028, "RPBE": -0.023}, "r2SCAN": {"without_the_guest": {"stacking": "cubic", "neighbours_ang": "3 Ru at 2.638, 6 Ru at 2.677, 3 Ru at 2.709", "bader_charge_e": 0.0}, "neighbours_ang": "3 Ru at 2.680, 6 Ru at 2.719, 3 Ru at 2.738", "move_off_the_site_ang": 0.02, "bader_charge_e": 1.31, "segregation_on_the_coarser_mesh_eV": -0.027}}, {"height_ang": -4.36, "segregation_energy_eV": {"r2SCAN": -0.064, "PBEsol": -0.061, "RPBE": -0.056}, "r2SCAN": {"without_the_guest": {"stacking": "cubic", "neighbours_ang": "3 Ru at 2.661, 6 Ru at 2.677, 3 Ru at 2.709", "bader_charge_e": -0.01}, "neighbours_ang": "9 Ru at 2.711, 3 Ru at 2.760", "move_off_the_site_ang": 0.0, "bader_charge_e": 1.31, "segregation_on_the_coarser_mesh_eV": -0.075}}, {"height_ang": -6.53, "segregation_energy_eV": {"r2SCAN": -0.014}, "r2SCAN": {"without_the_guest": {"stacking": "cubic", "neighbours_ang": "3 Ru at 2.661, 6 Ru at 2.677, 3 Ru at 2.682", "bader_charge_e": 0.01}, "neighbours_ang": "9 Ru at 2.713, 3 Ru at 2.730", "move_off_the_site_ang": 0.0, "bader_charge_e": 1.32, "segregation_on_the_coarser_mesh_eV": -0.017}}, {"height_ang": -8.72, "role": "the reference", "stands_at_eV": 0.0, "r2SCAN": {"without_the_guest": {"stacking": "cubic", "neighbours_ang": "6 Ru at 2.677, 6 Ru at 2.682", "bader_charge_e": 0.0}, "neighbours_ang": "6 Ru at 2.714, 6 Ru at 2.729", "move_off_the_site_ang": 0.0, "bader_charge_e": 1.31}}], "change_in_the_fault's_energy_for_each_percent_of_those_sites_mJ_per_m2": {"about": "It's an estimate for dilute guests spread at random, with no segregation. One part sums the energies on the 5 atomic planes of Ru nearest the fault, and is uncertain by about 1.8, from the reference alone. The other is from the fault's own stress, as each per cent changes the lattice by +0.105%, taken as alike along all axes.", "r2SCAN": -7.0, "its_parts": {"from_the_sites": -3.0, "from_the_lattice": -4.0}}, "relaxation_volume_at_the_reference_from_the_cell's_pressure_r2SCAN_ang3": 4.2, "clean_fault_r2SCAN": {"energy_mJ_per_m2": -252, "expansion_along_the_normal_ang": -0.04, "volume_for_each_site_ang3": 13.53}, "perfect_crystal_r2SCAN": {"space_group": "Fm-3m (225)", "unstrained_cell_to_which_the_indices_refer": {"a_ang": 3.786, "b_ang": 3.786, "c_ang": 3.786, "alpha": 90.0, "beta": 90.0, "gamma": 90.0}, "bulk_modulus_at_fixed_shape_and_sites_GPa": 332}, "structures_r2SCAN": {"about": "The atoms are those nearest the guest, in Å from it, with z along the fault's normal.", "cell_ang": [[8.031, -4.636, 0.0], [0.0, 9.273, 0.0], [0.0, 0.0, 34.883]], "at_a_height_of_0.0_ang": ["Nb 0.000 0.000 0.000", "Ru -1.369 0.790 -2.184", "Ru 1.343 2.338 0.000", "Ru -1.369 0.790 2.184", "Ru 0.000 -1.580 -2.184", "Ru 2.696 -0.005 0.000", "Ru 0.000 -1.580 2.184", "Ru 1.369 0.790 -2.184", "Ru 1.369 0.790 2.184", "Ru -1.353 -2.332 0.000", "Ru 1.353 -2.332 0.000", "Ru -2.696 -0.005 0.000", "Ru -1.343 2.338 0.000", "Ru -2.666 -1.539 -2.136", "Ru -2.666 -1.539 2.136", "Ru 2.666 -1.539 -2.136", "Ru 2.666 -1.539 2.136", "Ru 0.000 3.079 -2.136", "Ru 0.000 3.079 2.136", "Ru -2.684 3.089 -2.140", "Ru -2.684 3.089 2.140", "Ru 1.333 -3.868 -2.140", "Ru 1.333 -3.868 2.140", "Ru -1.333 -0.770 -4.371", "Ru -1.333 -0.770 4.371", "Ru 0.000 1.539 -4.371", "Ru 0.000 1.539 4.371", "Ru 1.333 -0.770 -4.371", "Ru 1.333 -0.770 4.371", "Ru 4.015 2.318 0.000"], "at_the_reference": ["Nb 0.000 0.000 0.000", "Ru 1.357 2.350 0.000", "Ru 2.714 0.000 0.000", "Ru -1.357 -2.350 0.000", "Ru 1.357 -2.350 0.000", "Ru -2.714 0.000 0.000", "Ru -1.357 2.350 0.000", "Ru 1.359 0.785 -2.232", "Ru -1.359 -0.785 2.232", "Ru 1.359 -0.785 2.232", "Ru 0.000 -1.570 -2.232", "Ru 0.000 1.570 2.232", "Ru -1.359 0.785 -2.232", "Ru 2.664 1.538 2.185", "Ru -2.664 -1.538 -2.185", "Ru 0.000 -3.076 2.185", "Ru 2.664 -1.538 -2.185", "Ru -2.664 1.538 2.185", "Ru 0.000 3.076 -2.185", "Ru 1.335 0.771 4.369", "Ru -1.335 -0.771 -4.369", "Ru 0.000 -1.541 4.369", "Ru 1.335 -0.771 -4.369", "Ru -1.335 0.771 4.369", "Ru 0.000 1.541 -4.369", "Ru 4.015 2.318 0.000", "Ru 0.000 4.636 0.000", "Ru 4.015 -2.318 0.000", "Ru -4.011 -0.778 2.198", "Ru 2.680 3.084 -2.198"]}, "run_times": ["r²SCAN relaxation of the perfect crystal, in the DFT code (1 atoms): 14 s on 8 vCPUs (AMD EPYC).", "r²SCAN relaxation of a fault, with single points of it and of the perfect crystal, in the DFT code (16 atoms): 452 s on 16 vCPUs (AMD EPYC).", "a search of a guest's sites and forms on the learned potential PET-MAD (192 atoms): 91 s on 16 vCPUs (AMD EPYC).", "r²SCAN runs of the wide cell without a guest, in the DFT code, 2 runs (192 atoms): 317 to 582 s each on 16 vCPUs (AMD EPYC, Intel Xeon).", "r²SCAN relaxation and single point of a guest at one site, in the DFT code, 5 runs (192 atoms): 1,235 to 6,071 s each on 32 vCPUs (AMD EPYC, AMD EPYC 9755, Intel Xeon).", "PBEsol search for the perfect crystal's volume, in the DFT code (1 atoms): 8 s on 8 vCPUs (AMD EPYC).", "PBEsol single points on r²SCAN's structures, in the DFT code, 4 runs (192 atoms): 806 to 4,945 s each on 16 vCPUs (Intel Xeon).", "RPBE search for the perfect crystal's volume, in the DFT code (1 atoms): 7 s on 8 vCPUs (AMD EPYC).", "RPBE single points on r²SCAN's structures, in the DFT code, 4 runs (192 atoms): 844 to 5,170 s each on 16 vCPUs (AMD EPYC, AMD EPYC 9755, Intel Xeon)."]}